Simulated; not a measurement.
{"formula": "BaLaZnNbO6", "space_group": "P1", "property": "spin–orbit splittings at the band edges", "method": {"name": "r²SCAN with spin–orbit coupling", "program": "dft", "known_error": "In our tests on 11 semiconductors with no atom heavier than tellurium, r²SCAN's split-off energies were typically 5% under the measured ones (in Carrier and Wei, arXiv:cond-mat/0403409), while its gaps are usually too narrow, and its spin splittings have had only one test against measurement (Sakano et al., arXiv:1205.3005)."}, "notes": ["The bands, and so the gap, were made self-consistent with spin–orbit coupling, with no atom moved.", "Coordinates of k are in the reciprocal axes of the conventional cell.", "The remaining notes are on the crystal's structure and ground state.", "In a wide-gap oxide of Ti, V, Nb, Ta, Mo or W, the gap in r²SCAN is typically 0 to 15% below the measured edge of absorption, by our tests."], "values": {"r²SCAN_gap_without_the_coupling_eV": 3.64, "r²SCAN_gap_with_the_coupling_eV": 3.63, "valence_top_at": "near k = (0.46, 0.04, −0.46)", "conduction_bottom_at": "near k = (−0.5, 0.33, 0.5)", "valence_spin_splitting_meV": 3, "valence_spin_splitting_coefficient_α_eV_Å": 0.12, "conduction_spin_splitting_meV": 20}, "structure": {"cell": {"a": 5.718, "b": 5.698, "c": 5.699, "alpha": 90.37, "beta": 119.58, "gamma": 119.59}, "sites": [["Ba", "1a", 0, 0, 0], ["La", "1a", 0.0017, 0.5115, 0.4882], ["Zn", "1a", 0.501, 0.252, 0.7488], ["Nb", "1a", 0.5011, 0.7489, 0.2511], ["O", "1a", 0.0156, 0.5226, 0.0445], ["O", "1a", 0.464, 0.537, 0.5268], ["O", "1a", 0.4663, 0.9262, 0.951], ["O", "1a", 0.5001, 0.4632, 0.0548], ["O", "1a", 0.5777, 0.079, 0.4828], ["O", "1a", 0.9879, 0.955, 0.4862]], "relaxed_in": "r²SCAN", "starting_structure": "a calculated one from the Alexandria database"}, "ground_state": {"method": "r²SCAN", "program": "dft", "energy_above_hull_meV_per_atom": 42, "magnetic_order": "none"}, "notes_on_the_results": {"notes": ["Without the coupling, neither edge is a threefold level that lies clear of the other bands, so no split-off energy is given.", "Spins at the valence edge: the band's two branches lie 3.5 meV apart. The edge lies 0.065 Å⁻¹ from the zone-boundary point k = (0.5, 0, −0.5), where time reversal makes them meet, and under 1 meV higher than the band there. Near that point they part by 2αk, with a linear coefficient α of 0.12 eV Å roughly along [2 1 2] and next to nothing across it. The edge was found in a direction in which α is under 0.05 eV Å. The spins keep mostly to one axis, roughly along [1 0 −1]. Their component along it makes up 99% of their squared length, with each direction of k weighted by its splitting squared. Rashba's pattern makes up 50% of the spins' squared length, with the same weights.", "Spins at the conduction edge: the band's two branches lie 20 meV apart, with their spins roughly along [3 1 3]. The edge is a valley away from the k-points at which time reversal makes them meet, so it has no linear coefficient. Of such points the band comes nearest to the edge at the zone-boundary point k = (−0.5, 0.5, 0.5), 22 meV higher, near which its branches part by 2αk, with α of 0.11 eV Å roughly along [1 1 0] and next to nothing across it."]}, "run_times": {"this_property": ["r²SCAN+SOC single point with band energies (10 atoms, 4×4×4 k-mesh, with a search for the band edges over many further k-points): 27 s on 16 vCPUs (AMD EPYC)."]}}